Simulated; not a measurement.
{"series": "ZnO with 4 Ca on cation sites, in a cell of 48 formula units, as a film", "what_changes": "the strain", "about": "These values are gathered from the members' own records, and the series may have further members that aren't given here. A pair of members is compared in the methods that have both. The methods disagree on it if two put it in opposite orders, each by more than any stated margin, and it's otherwise too close to tell if one is within that margin. Signs are counted likewise. A percentage is null where the mean size is within the margin. Agreement between methods doesn't show that they're right.", "quantities": [{"quantity": "the wurtzite phase's gap, in eV", "methods_and_checks": ["DFT, from structures that the learned potential PET-MAD proposed. Each semilocal functional has its own relaxations, and any other method is a single point on those of r²SCAN+rVV10. A film is a bulk cell, strained from its own composition's stress-free wurtzite phase. The gap counts a defect's level. The nearest checks against measurements follow. The HSE06 gap, against AlScN, AlBN, AlYN and ZnMgO films: 12% off on 13 values (mark 10%); the changes are 39% off; 7 of 8 go the right way. This missed our marks."], "members": [{"member": "-3%", "r²SCAN+rVV10": 1.41, "r²SCAN": 1.45, "PBEsol": 0.92, "LDA": 1.01, "HSE06": 2.74}, {"member": "-2%", "r²SCAN+rVV10": 1.42, "r²SCAN": 1.47, "PBEsol": 0.94, "LDA": 1.03, "HSE06": 2.76}, {"member": "-1%", "r²SCAN+rVV10": 1.44, "r²SCAN": 1.49, "PBEsol": 0.96, "LDA": 1.05, "HSE06": 2.77}, {"member": "0%", "r²SCAN+rVV10": 1.45, "r²SCAN": 1.5, "PBEsol": 0.97, "LDA": 1.07, "HSE06": 2.79}, {"member": "1%", "r²SCAN+rVV10": 1.46, "r²SCAN": 1.51, "PBEsol": 0.99, "LDA": 1.08, "HSE06": 2.79}, {"member": "2%", "r²SCAN+rVV10": 1.47, "r²SCAN": 1.51, "PBEsol": 1.0, "LDA": 1.09, "HSE06": 2.79}, {"member": "3%", "r²SCAN+rVV10": 1.48, "r²SCAN": 1.52, "PBEsol": 1.0, "LDA": 1.1, "HSE06": 2.79}], "agreement": {"margin": 0.03, "all methods": {"on_each_member's_sign": {"agree": 7, "disagree": 0}, "on_each_pair's_order": {"agree": 4, "disagree": 0, "too_close_to_tell": 17}}, "r²SCAN against r²SCAN+rVV10": {"on_each_member's_sign": {"agree": 7, "disagree": 0}, "on_each_pair's_order": {"agree": 7, "disagree": 0, "too_close_to_tell": 14}, "mean_difference": 0.0457, "mean_absolute_difference_as_percent_of_the_mean_size": 3.2, "mean_absolute_difference_in_changes_between_members_as_percent_of_their_mean_size": 18.2}, "PBEsol against r²SCAN+rVV10": {"on_each_member's_sign": {"agree": 7, "disagree": 0}, "on_each_pair's_order": {"agree": 8, "disagree": 0, "too_close_to_tell": 13}, "mean_difference": -0.479, "mean_absolute_difference_as_percent_of_the_mean_size": 33.1, "mean_absolute_difference_in_changes_between_members_as_percent_of_their_mean_size": 24.2}, "LDA against r²SCAN+rVV10": {"on_each_member's_sign": {"agree": 7, "disagree": 0}, "on_each_pair's_order": {"agree": 8, "disagree": 0, "too_close_to_tell": 13}, "mean_difference": -0.386, "mean_absolute_difference_as_percent_of_the_mean_size": 26.7, "mean_absolute_difference_in_changes_between_members_as_percent_of_their_mean_size": 27.3}, "HSE06 against r²SCAN+rVV10": {"on_each_member's_sign": {"agree": 7, "disagree": 0}, "on_each_pair's_order": {"agree": 4, "disagree": 0, "too_close_to_tell": 17}, "mean_difference": 1.33, "mean_absolute_difference_as_percent_of_the_mean_size": 91.8, "mean_absolute_difference_in_changes_between_members_as_percent_of_their_mean_size": 39.4}}}, {"quantity": "the barrier to uniform reversal by the layered hexagonal structure, in meV per formula unit", "methods_and_checks": ["DFT, from structures that the learned potential PET-MAD proposed. Each semilocal functional has its own relaxations, and any other method is a single point on those of r²SCAN+rVV10. A film is a bulk cell, strained from its own composition's stress-free wurtzite phase. A barrier is its top over the starting state, so it leaves out the larger climb from any lower structure on the way. Barriers have no measured values. The nearest checks against measurements follow, for r²SCAN+rVV10. The steepest slope of a uniform reversal's energy against its polarisation, in stress-free cells, against alloy films' coercive fields: 4.0 times as large on 9 values (mark 50%). This missed our marks. In clamped AlScN it's 6 times. Films switch by nuclei and moving walls. That slope's relative changes, against those of coercive fields: the changes are 39% off; 12 of 14 go the right way. This met our marks."], "members": [{"member": "-3%", "r²SCAN+rVV10": 340.6, "r²SCAN": 329.2, "PBEsol": 314.1, "LDA": 345.2, "HSE06": 349.4}, {"member": "-2%", "r²SCAN+rVV10": 318.6, "r²SCAN": 307.8, "PBEsol": 296.9, "LDA": 321.2, "HSE06": 334.4}, {"member": "-1%", "r²SCAN+rVV10": 272.2, "r²SCAN": 265.8, "PBEsol": 261.5, "LDA": 285.7, "HSE06": 299.2}, {"member": "0%", "r²SCAN+rVV10": 219.2, "r²SCAN": 217.6, "PBEsol": 217.2, "LDA": 234.9, "HSE06": 252.2}, {"member": "1%", "r²SCAN+rVV10": 171.1, "r²SCAN": 172.9, "PBEsol": 173.9, "LDA": 185.9, "HSE06": 206.4}, {"member": "2%", "r²SCAN+rVV10": 129.0, "r²SCAN": 133.3, "PBEsol": 135.1, "LDA": 142.4, "HSE06": 165.4}, {"member": "3%", "r²SCAN+rVV10": 92.0, "r²SCAN": 98.0, "PBEsol": 100.5, "LDA": 104.2, "HSE06": 128.5}], "agreement": {"margin": 2.0, "all methods": {"on_each_member's_sign": {"agree": 7, "disagree": 0}, "on_each_pair's_order": {"agree": 21, "disagree": 0}}, "r²SCAN against r²SCAN+rVV10": {"on_each_member's_sign": {"agree": 7, "disagree": 0}, "on_each_pair's_order": {"agree": 21, "disagree": 0}, "mean_difference": -2.59, "mean_absolute_difference_as_percent_of_the_mean_size": 2.7, "mean_absolute_difference_in_changes_between_members_as_percent_of_their_mean_size": 7.4}, "PBEsol against r²SCAN+rVV10": {"on_each_member's_sign": {"agree": 7, "disagree": 0}, "on_each_pair's_order": {"agree": 21, "disagree": 0}, "mean_difference": -6.21, "mean_absolute_difference_as_percent_of_the_mean_size": 5.1, "mean_absolute_difference_in_changes_between_members_as_percent_of_their_mean_size": 14.2}, "LDA against r²SCAN+rVV10": {"on_each_member's_sign": {"agree": 7, "disagree": 0}, "on_each_pair's_order": {"agree": 21, "disagree": 0}, "mean_difference": 11.0, "mean_absolute_difference_as_percent_of_the_mean_size": 5.0, "mean_absolute_difference_in_changes_between_members_as_percent_of_their_mean_size": 5.0}, "HSE06 against r²SCAN+rVV10": {"on_each_member's_sign": {"agree": 7, "disagree": 0}, "on_each_pair's_order": {"agree": 21, "disagree": 0}, "mean_difference": 27.5, "mean_absolute_difference_as_percent_of_the_mean_size": 12.5, "mean_absolute_difference_in_changes_between_members_as_percent_of_their_mean_size": 10.8}}}, {"quantity": "the barrier on the lowest free path found, in meV per formula unit", "methods_and_checks": ["DFT, from structures that the learned potential PET-MAD proposed. Each semilocal functional has its own relaxations, and any other method is a single point on those of r²SCAN+rVV10. A film is a bulk cell, strained from its own composition's stress-free wurtzite phase. A barrier is its top over the starting state, so it leaves out the larger climb from any lower structure on the way. On a free path the rows of atoms needn't reverse in step, so its barrier depends on the cell's size. The main method is r²SCAN+rVV10. The other methods have only the saddle that is highest in the main one. Barriers have no measured values. The nearest checks against measurements follow, for r²SCAN+rVV10. The steepest slope of a uniform reversal's energy against its polarisation, in stress-free cells, against alloy films' coercive fields: 4.0 times as large on 9 values (mark 50%). This missed our marks. In clamped AlScN it's 6 times. Films switch by nuclei and moving walls. That slope's relative changes, against those of coercive fields: the changes are 39% off; 12 of 14 go the right way. This met our marks."], "members": [{"member": "-3%", "r²SCAN+rVV10": 66.7, "r²SCAN": 59.9, "PBEsol": 57.6, "LDA": 66.3, "HSE06": 54.1}, {"member": "-2%", "r²SCAN+rVV10": 64.9, "r²SCAN": 58.1, "PBEsol": 55.9, "LDA": 64.2, "HSE06": 51.9}, {"member": "-1%", "r²SCAN+rVV10": 62.3, "r²SCAN": 56.1, "PBEsol": 53.9, "LDA": 61.8, "HSE06": 50.7}, {"member": "0%", "r²SCAN+rVV10": 59.1, "r²SCAN": 53.7, "PBEsol": 52.2, "LDA": 59.5, "HSE06": 50.6}, {"member": "1%", "r²SCAN+rVV10": 54.5, "r²SCAN": 50.0, "PBEsol": 48.7, "LDA": 55.0, "HSE06": 48.7}, {"member": "2%", "r²SCAN+rVV10": 47.4, "r²SCAN": 43.9, "PBEsol": 42.6, "LDA": 48.1, "HSE06": 43.1}, {"member": "3%", "r²SCAN+rVV10": 40.9, "r²SCAN": 38.6, "PBEsol": 38.0, "LDA": 42.2, "HSE06": 40.5}], "agreement": {"margin": 2.0, "all methods": {"on_each_member's_sign": {"agree": 7, "disagree": 0}, "on_each_pair's_order": {"agree": 15, "disagree": 0, "too_close_to_tell": 6}}, "r²SCAN against r²SCAN+rVV10": {"on_each_member's_sign": {"agree": 7, "disagree": 0}, "on_each_pair's_order": {"agree": 19, "disagree": 0, "too_close_to_tell": 2}, "mean_difference": -5.07, "mean_absolute_difference_as_percent_of_the_mean_size": 9.0, "mean_absolute_difference_in_changes_between_members_as_percent_of_their_mean_size": 18.1}, "PBEsol against r²SCAN+rVV10": {"on_each_member's_sign": {"agree": 7, "disagree": 0}, "on_each_pair's_order": {"agree": 18, "disagree": 0, "too_close_to_tell": 3}, "mean_difference": -6.7, "mean_absolute_difference_as_percent_of_the_mean_size": 11.8, "mean_absolute_difference_in_changes_between_members_as_percent_of_their_mean_size": 24.6}, "LDA against r²SCAN+rVV10": {"on_each_member's_sign": {"agree": 7, "disagree": 0}, "on_each_pair's_order": {"agree": 20, "disagree": 0, "too_close_to_tell": 1}, "mean_difference": 0.186, "mean_absolute_difference_as_percent_of_the_mean_size": 1.1, "mean_absolute_difference_in_changes_between_members_as_percent_of_their_mean_size": 7.7}, "HSE06 against r²SCAN+rVV10": {"on_each_member's_sign": {"agree": 7, "disagree": 0}, "on_each_pair's_order": {"agree": 15, "disagree": 0, "too_close_to_tell": 6}, "mean_difference": -8.03, "mean_absolute_difference_as_percent_of_the_mean_size": 14.2, "mean_absolute_difference_in_changes_between_members_as_percent_of_their_mean_size": 50.1}}}, {"quantity": "the polarisation that reverses by the layered hexagonal structure, in μC/cm²", "methods_and_checks": ["DFT, from structures that the learned potential PET-MAD proposed. Each semilocal functional has its own relaxations, and any other method is a single point on those of r²SCAN+rVV10. A film is a bulk cell, strained from its own composition's stress-free wurtzite phase. The nearest checks against measurements follow, for r²SCAN+rVV10. The polarisation, against the remanent one of AlScN, AlBN, AlYN, AlGdN, GaScN and ZnMgO films: 7% off on 15 values (mark 10%); the changes are 37% off; 6 of 6 go the right way. This met our marks."], "members": [{"member": "-3%", "r²SCAN+rVV10": 94.8, "r²SCAN": 93.9, "PBEsol": 94.9, "LDA": 97.8}, {"member": "-2%", "r²SCAN+rVV10": 90.2, "r²SCAN": 89.4, "PBEsol": 90.4, "LDA": 93.1}, {"member": "-1%", "r²SCAN+rVV10": 85.5, "r²SCAN": 84.8, "PBEsol": 85.9, "LDA": 88.4}, {"member": "0%", "r²SCAN+rVV10": 80.7, "r²SCAN": 80.3, "PBEsol": 81.4, "LDA": 83.7}, {"member": "1%", "r²SCAN+rVV10": 75.9, "r²SCAN": 75.7, "PBEsol": 76.9, "LDA": 78.9}, {"member": "2%", "r²SCAN+rVV10": 71.1, "r²SCAN": 71.1, "PBEsol": 72.4, "LDA": 74.0}, {"member": "3%", "r²SCAN+rVV10": 66.2, "r²SCAN": 66.5, "PBEsol": 67.8, "LDA": 69.1}], "agreement": {"margin": 0.3, "all methods": {"on_each_member's_sign": {"agree": 7, "disagree": 0}, "on_each_pair's_order": {"agree": 21, "disagree": 0}}, "r²SCAN against r²SCAN+rVV10": {"on_each_member's_sign": {"agree": 7, "disagree": 0}, "on_each_pair's_order": {"agree": 21, "disagree": 0}, "mean_difference": -0.386, "mean_absolute_difference_as_percent_of_the_mean_size": 0.6, "mean_absolute_difference_in_changes_between_members_as_percent_of_their_mean_size": 4.3}, "PBEsol against r²SCAN+rVV10": {"on_each_member's_sign": {"agree": 7, "disagree": 0}, "on_each_pair's_order": {"agree": 21, "disagree": 0}, "mean_difference": 0.757, "mean_absolute_difference_as_percent_of_the_mean_size": 0.9, "mean_absolute_difference_in_changes_between_members_as_percent_of_their_mean_size": 5.5}, "LDA against r²SCAN+rVV10": {"on_each_member's_sign": {"agree": 7, "disagree": 0}, "on_each_pair's_order": {"agree": 21, "disagree": 0}, "mean_difference": 2.94, "mean_absolute_difference_as_percent_of_the_mean_size": 3.6, "mean_absolute_difference_in_changes_between_members_as_percent_of_their_mean_size": 0.4}}}]}